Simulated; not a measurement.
{"formula": "Ba3Au4P2", "space_group": "C2/m", "property": "relaxed structure and formation energy", "method": {"name": "r²SCAN+rVV10", "program": "dft"}, "notes": ["A learned potential took the relaxation's first steps, and DFT finished it. No distortion of lower symmetry was looked for, except any that an order of spins or orbitals brings, so the crystal may be unstable against one.", "The values with spin–orbit coupling rest on a further run, with no atom moved. All the others leave it out.", "The hull is built from a list of measured and predicted phases of these elements, in the same method. Most of those were relaxed by a learned potential and then loosely by DFT, which in a few left the potential's cell as it was.", "In our tests the cohesive energies of 22 transition metals missed by 0.4 eV per atom on average, and a compound carries its elements' errors in proportion.", "The states at the Fermi level are averaged over about 0.1 eV.", "A label such as Ba1 counts that element's sites, in the structure's order.", "The formation energy is relative to bcc Ba, fcc Au and black P (measured enthalpies usually start from red P or else from white P, which lies higher).", "Our list of phases has no other structure of this formula, so none was compared."], "values": {"formation_energy_eV_per_atom": -0.921, "energy_above_hull_meV_per_atom": 28, "cohesive_energy_eV_per_atom": 4.15, "band_gap_eV": 0.0, "states_at_fermi_level_per_eV_per_atom": 0.19, "unenhanced_sommerfeld_coefficient_mJ_per_K2_per_mol_of_atoms": 0.44, "density_g_per_cm3": 8.9, "volume_Å3_per_atom": 26.16, "magnetic_order": "none", "formation_energy_with_spin_orbit_eV_per_atom": -0.923, "band_gap_with_spin_orbit_eV": 0.0, "states_at_fermi_level_with_spin_orbit_per_eV_per_atom": 0.19, "dimensions_of_bonding": 3, "is_polar": false, "nearest_neighbours_Å": {"Au–P": 2.51, "Ba–Au": 3.35, "Ba–P": 3.36}, "neighbours": {"Ba1": "8 Au (2 at 3.35, 4 at 3.36 and 2 at 3.57 Å) and 4 P at 3.44 Å", "Ba2": "4 P (1 at 3.36, 1 at 3.37 and 2 at 3.46 Å) and 7 Au at 3.37 to 3.44 Å", "Au1": "2 P at 2.51 Å (126° apart), 1 Au at 2.86 Å and 6 Ba at 3.35 to 3.44 Å", "Au2": "1 P at 2.55 Å, 2 Au at 2.79 Å and 6 Ba at 3.36 to 3.62 Å", "P": "3 Au (2 at 2.51 and 1 at 2.55 Å) and 6 Ba at 3.36 to 3.46 Å"}, "lowest_mixture_of_other_formulas": [{"formula": "BaAuP", "space_group": "P6_3/mmc", "share_of_atoms": 0.667, "formation_energy_eV_per_atom": -1.039, "structure_is_from": "the Materials Project"}, {"formula": "BaAu2", "space_group": "P6/mmm", "share_of_atoms": 0.333, "formation_energy_eV_per_atom": -0.771, "structure_is_from": "the Materials Project"}], "energy_above_that_mixture_meV_per_atom": 28}, "structure": {"cell": {"a": 11.875, "b": 4.476, "c": 9.079, "beta": 102.62}, "sites": [["Ba", "2a", 0, 0, 0], ["Ba", "4i", 0.3349, 0, 0.3372], ["Au", "4i", 0.0591, 0, 0.3784], ["Au", "4i", 0.2841, 0, 0.9295], ["P", "4i", 0.3929, 0, 0.7166]], "relaxed_in": "r²SCAN+rVV10", "before_relaxation": {"source": "a calculated one from the Alexandria database", "space_group": "C2/m", "cell": {"a": 12.059, "b": 4.543, "c": 9.219, "beta": 102.44}, "sites": [["Ba", "2a", 0, 0, 0], ["Ba", "4i", 0.3355, 0, 0.3384], ["Au", "4i", 0.0595, 0, 0.3777], ["Au", "4i", 0.2845, 0, 0.9288], ["P", "4i", 0.3926, 0, 0.7167]]}}, "notes_on_the_results": {"notes": ["Through its 4 P, each Ba shares edges with 4 Ba, and corners with 12 Ba (Ba–P–Ba 81 to 137°). That count leaves out Au.", "The relaxed crystal is itself among the listed phases, one from Alexandria.", "No lower state came from starting with parallel spins.", "Its electrons could fill whole bands, but these overlap the next by at least 1.53 eV."], "on_the_method": {"known_error": "On compounds with a large volume per atom in our tests, it missed measured formation enthalpies by 0.06 eV per atom and volumes by 1.7% on average. Its competing phases and elements may have used any of our builds. Put on one zero, their energies agreed within 0.13 meV per atom in nine of ten, but about one magnetic run in fifty ended in another state."}}, "run_times": {"relaxation_and_ground_state": ["The learned potential PET-MAD, first guess at the structure, which DFT may not use (9 atoms): 16 s on 4 vCPUs (AMD EPYC).", "r²SCAN+rVV10 single point, 2 runs (9 atoms): 14 s (162 k-points, light settings) and 16 s (50 k-points, spin-polarised) on 4 vCPUs (AMD EPYC).", "r²SCAN+rVV10 single point, 3 runs (9 atoms): from 8 s (162 k-points, spin-polarised, light settings) to 13 s (432 k-points) on 16 vCPUs, summing to 32 s.", "r²SCAN+rVV10 relaxation (9 atoms, 200 k-points, 5 steps): 16 s on 16 vCPUs (AMD EPYC).", "r²SCAN+rVV10 single point with band energies (9 atoms, 200 k-points, bands at 264 k-points): 17 s on 16 vCPUs (AMD EPYC).", "r²SCAN+rVV10 single point with density of states (9 atoms, 108 k-points, 864-point k-mesh for the density of states): 14 s on 16 vCPUs (AMD EPYC).", "r²SCAN+rVV10+SOC single point with density of states (9 atoms, 108 k-points, 864-point k-mesh for the density of states): 47 s on 16 vCPUs (AMD EPYC).", "Together these used 37 vCPU-minutes."]}}